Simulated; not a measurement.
{"material": "amorphous SiO₂/largely crystalline HfO₂ with an oxide layer of 75% Mo and 25% V", "family": "dipole layers between amorphous silica and largely crystalline hafnia", "design": {"dopant": "V", "codopant": "Mo", "share": 75}, "added_cations_1e14_per_cm2": {"Mo": 5.44, "V": 1.81}, "method": "Learned potentials made this structure. NEP89 quenched the two films, and PET-MAD relaxed them, and then, with every mass set to 25 u, melted the middle of the stack at 5000 K, held it at 3200 K for 4.5 ps, cooled it to 1400 K in 9 ps and then to 100 K, and relaxed it. r²SCAN at 500 eV (PAW, Γ point, dipole correction) then relaxed it for up to 12 steps, towards 0.12 eV/Å. Atoms tagged 0 stayed where the potentials put them, and those tagged 2 moved as one body. The undoped stacks' and crystalline oxides' values were calculated beforehand in the DFT code, with the same PAW files. A threshold shift is the vacuum step of a blank, which is the same stack with a layer of HfO₂, less this stack's.", "check_against_measurements": "This method missed its check: for six elements, differences between mean shifts were 0.32 V off, where 0.25 was allowed and predicting no change gives 0.44. That supports a large change's direction, and not its size. The other quantities are unchecked. No measured shift was compared for Mo. No measured shift was compared for V.", "limits": "There is no silicon channel, gate metal or fixed charge, and the layer was put at the interface by hand. The potentials have no explicit long-range electrostatics. PET-MAD's energies favour large dipoles more than r²SCAN's do, so it probably exaggerates differences between layers. The slab's free faces can set its gap. The melt's height is fixed by an assumed volume for each oxide, which the added thickness mostly repeats.", "note": "This is one small glass. Its step scatters from glass to glass by 0.6 to 1.2 V, depending on the layer, so only the mean of many is a prediction. A state's shares are as the DFT code divides it among the atoms, and another division would give other shares.", "zero_of_the_shifts": "The blank only adds HfO₂ to HfO₂, which should shift nothing, yet its vacuum step lies 0.26 ± 0.05 V from that of the stack with no layer, for an unknown cause. So the zero of these shifts is unsure by about that much, and those from the blank were mostly more negative than the measured ones. This layer's mean shift is negative from the blank and positive from the stack with no layer, so the calculation doesn't show which way it moves a threshold.", "threshold_shift_of_all_cells_V": {"mean": -0.216, "standard_error": 0.086, "cells": 121, "mean_from_the_stack_with_no_layer": 0.033}, "r2SCAN": {"vacuum_step_hafnia_less_silica_eV": -1.37, "slab_gap_eV": 2.517, "highest_filled_state_shares": {"O": 0.96, "Si": 0.0, "Hf": 0.04, "V": 0.0, "Mo": 0.0}, "lowest_empty_state_shares": {"O": 0.39, "Si": 0.0, "Hf": 0.04, "V": 0.0, "Mo": 0.56}, "threshold_shift_V": -0.248, "largest_force_left_eV_per_angstrom": 0.125, "dopants": {"Mo": {"effective_coordination_number": 4.12, "oxygen_bond_angstrom": 1.797, "share_of_its_oxygens_on_Si": 0.08, "share_of_its_oxygens_on_Hf": 0.68}, "V": {"effective_coordination_number": 3.77, "oxygen_bond_angstrom": 1.731, "share_of_its_oxygens_on_Si": 0.11, "share_of_its_oxygens_on_Hf": 0.67}}, "Si_O_Si_bridges": 44, "oxygens_on_one_Si": 8, "O_O_bonds": 0}, "structure_from_the_learned_potentials": {"cell_angstrom": [10.5, 10.5, 31.0], "elements": "O O O O O O Si Si O Si Si O Si Si O O O Si O O O O O Si O Si O O O O O O Si O O Si Si Si O Si O O O O Si O O O Si O O Si Si Si O Si O O O Si O Si O O O Si O O O Si O O O Hf O Hf O O Hf O O O O O Hf Hf O O O O O O Hf O Hf O O O O Hf O O O O O O Hf Hf Hf Hf O O Hf O O O Hf Hf O O O Hf O O O Hf Hf Hf O Hf O O O Hf Hf O O Hf O O O O O Hf V O O O O O O O O Mo Mo O O O O O O O O O O O Mo Mo O Mo O V Mo O O", "tags": "0100101101011100000011111000011001011101100101010000111000100011111111112112211222121222121121121111222111121211222221222121222221211211121121111111111111111111111111111111111", "positions_angstrom": [[6.141, 8.973, 7.477], [10.057, 3.874, 11.721], [9.391, 1.949, 9.237], [10.166, 5.298, 6.431], [0.882, 7.653, 9.993], [6.963, 2.756, 8.589], [8.322, 3.195, 9.327], [2.079, 9.304, 12.668], [1.742, 6.793, 5.659], [4.222, 8.676, 10.628], [8.683, 5.002, 7.037], [8.889, 0.419, 11.316], [8.534, 3.672, 12.193], [9.52, 3.63, 16.579], [5.403, 3.307, 6.632], [3.148, 7.397, 7.836], [1.824, 9.548, 8.16], [3.17, 6.574, 6.431], [3.683, 3.306, 8.609], [4.172, 9.455, 9.226], [5.373, 9.278, 11.558], [4.811, 3.799, 18.464], [9.301, 6.848, 11.296], [3.372, 3.48, 10.188], [4.436, 7.084, 10.415], [0.199, 6.823, 6.181], [8.494, 9.266, 6.753], [4.538, 7.1, 5.702], [6.724, 8.22, 5.182], [3.316, 2.081, 11.028], [1.75, 3.237, 12.792], [7.877, 6.436, 6.816], [0.592, 8.653, 8.747], [1.895, 4.16, 10.364], [10.077, 9.801, 9.23], [9.034, 0.418, 9.706], [0.358, 7.264, 11.474], [6.283, 8.992, 12.858], [7.638, 0.006, 8.991], [7.823, 6.433, 11.808], [5.47, 8.497, 14.138], [3.407, 5.007, 6.682], [8.854, 4.558, 8.61], [1.116, 5.94, 12.107], [5.357, 8.448, 6.12], [7.979, 5.095, 12.773], [4.016, 9.436, 6.462], [0.572, 5.889, 17.977], [8.147, 7.855, 5.971], [7.968, 3.675, 6.351], [6.979, 1.038, 6.644], [7.304, 10.127, 7.464], [2.786, 1.965, 12.579], [5.288, 5.745, 10.102], [6.99, 10.44, 13.1], [4.506, 4.257, 7.598], [0.11, 7.644, 7.583], [5.345, 5.358, 8.512], [1.735, 0.799, 17.205], [3.329, 9.028, 7.91], [9.567, 7.525, 5.203], [6.842, 2.643, 6.979], [7.76, 3.385, 10.816], [9.393, 0.008, 13.884], [2.794, 9.03, 11.258], [8.361, 0.726, 12.81], [4.515, 4.487, 10.804], [4.022, 2.424, 13.537], [6.801, 6.01, 10.617], [1.094, 4.332, 11.766], [0.586, 8.586, 12.446], [2.159, 0.463, 12.884], [10.353, 3.561, 25.817], [5.361, 1.552, 21.701], [7.553, 0.286, 19.462], [10.351, 10.251, 24.291], [5.102, 9.133, 24.004], [6.494, 5.23, 21.901], [3.569, 9.31, 20.555], [5.101, 6.411, 23.805], [5.102, 3.881, 23.995], [6.85, 3.562, 25.814], [8.66, 2.416, 16.047], [8.601, 9.136, 23.998], [4.888, 6.483, 21.78], [6.851, 5.0, 24.285], [10.354, 6.367, 25.756], [10.349, 1.118, 25.768], [10.444, 4.863, 22.18], [1.6, 9.131, 24.0], [2.821, 8.387, 13.751], [3.395, 5.202, 22.268], [1.601, 7.659, 25.388], [4.164, 1.427, 17.546], [1.601, 6.093, 21.65], [8.602, 3.886, 24.002], [5.556, 3.317, 15.729], [9.995, 0.398, 18.85], [3.494, 9.022, 16.308], [4.061, 7.419, 14.921], [5.109, 1.16, 23.807], [8.601, 6.414, 23.802], [3.348, 8.807, 25.818], [10.141, 7.251, 15.612], [0.033, 10.126, 22.021], [6.778, 10.48, 22.13], [6.357, 4.226, 20.008], [1.601, 2.412, 25.393], [9.049, 3.403, 21.678], [5.101, 7.66, 25.391], [4.839, 5.878, 19.836], [1.762, 10.218, 20.047], [10.354, 4.998, 24.285], [3.352, 6.365, 25.76], [1.606, 6.408, 23.802], [10.35, 8.809, 25.815], [3.351, 10.246, 24.29], [8.428, 1.315, 17.807], [6.851, 6.368, 25.759], [6.852, 8.81, 25.817], [8.602, 1.166, 23.807], [1.416, 0.956, 21.751], [1.603, 3.879, 23.998], [9.227, 7.883, 18.678], [3.353, 3.559, 25.815], [3.352, 4.997, 24.285], [8.601, 7.664, 25.387], [5.103, 2.414, 25.389], [3.354, 1.117, 25.76], [1.01, 1.763, 18.835], [1.598, 1.159, 23.81], [3.35, 0.178, 22.173], [4.664, 3.176, 20.79], [6.852, 10.252, 24.292], [8.976, 5.981, 18.735], [8.416, 8.705, 20.913], [7.995, 8.281, 14.913], [8.602, 2.413, 25.394], [10.025, 2.898, 18.004], [7.064, 2.78, 18.541], [6.856, 1.119, 25.767], [10.428, 2.216, 20.96], [8.831, 5.047, 16.971], [10.325, 9.031, 19.915], [3.186, 3.666, 19.468], [2.27, 4.965, 20.035], [5.057, 0.216, 20.236], [1.171, 8.652, 18.012], [8.593, 4.515, 20.135], [8.323, 2.33, 13.093], [0.889, 9.405, 15.279], [2.252, 3.296, 18.13], [4.382, 5.515, 14.19], [0.658, 5.955, 16.237], [6.941, 9.551, 20.534], [8.988, 10.093, 16.611], [0.258, 4.224, 15.629], [5.543, 8.307, 21.069], [6.501, 8.567, 18.676], [3.083, 7.676, 21.608], [7.116, 2.641, 21.418], [5.108, 6.859, 16.791], [2.259, 6.484, 15.823], [7.285, 7.775, 12.485], [2.394, 2.216, 20.308], [2.94, 3.796, 15.603], [5.401, 7.192, 18.482], [1.89, 9.585, 16.737], [3.9, 8.135, 18.898], [5.553, 2.334, 17.284], [0.534, 7.359, 20.633], [4.192, 3.833, 14.66], [9.367, 9.2, 15.181], [6.958, 5.95, 18.773], [6.619, 0.928, 16.914]]}, "structure_after_r2SCAN": {"cell_angstrom": [10.5, 10.5, 31.0], "elements": "O O O O O O Si Si O Si Si O Si Si O O O Si O O O O O Si O Si O O O O O O Si O O Si Si Si O Si O O O O Si O O O Si O O Si Si Si O Si O O O Si O Si O O O Si O O O Si O O O Hf O Hf O O Hf O O O O O Hf Hf O O O O O O Hf O Hf O O O O Hf O O O O O O Hf Hf Hf Hf O O Hf O O O Hf Hf O O O Hf O O O Hf Hf Hf O Hf O O O Hf Hf O O Hf O O O O O Hf V O O O O O O O O Mo Mo O O O O O O O O O O O Mo Mo O Mo O V Mo O O", "tags": "0100101101011100000011111000011001011101100101010000111000100011111111112112211222121222121121121111222111121211222221222121222221211211121121111111111111111111111111111111111", "positions_angstrom": [[6.141, 8.973, 7.477], [10.089, 3.944, 11.61], [9.391, 1.949, 9.237], [10.166, 5.298, 6.431], [0.958, 7.707, 10.009], [6.963, 2.756, 8.589], [8.324, 3.196, 9.324], [2.158, 9.443, 12.776], [1.742, 6.793, 5.659], [4.349, 8.689, 10.632], [8.683, 5.002, 7.037], [8.937, 0.424, 11.321], [8.588, 3.725, 12.155], [9.478, 4.353, 16.919], [5.403, 3.307, 6.632], [3.148, 7.397, 7.836], [1.824, 9.548, 8.16], [3.17, 6.574, 6.431], [3.683, 3.306, 8.609], [4.172, 9.455, 9.226], [5.671, 9.177, 11.4], [4.846, 4.656, 18.759], [9.328, 7.02, 11.33], [3.432, 3.538, 10.206], [4.431, 7.092, 10.38], [0.199, 6.823, 6.181], [8.494, 9.266, 6.753], [4.538, 7.1, 5.702], [6.724, 8.22, 5.182], [3.394, 2.193, 11.129], [1.723, 3.346, 12.804], [7.877, 6.436, 6.816], [0.592, 8.653, 8.747], [1.974, 4.256, 10.38], [10.077, 9.801, 9.23], [9.037, 0.418, 9.705], [0.408, 7.38, 11.498], [6.359, 9.026, 12.856], [7.638, 0.006, 8.991], [7.879, 6.519, 11.869], [5.368, 8.692, 14.063], [3.407, 5.007, 6.682], [8.854, 4.558, 8.61], [1.116, 6.028, 12.12], [5.357, 8.448, 6.12], [8.067, 5.143, 12.761], [4.016, 9.436, 6.462], [0.616, 6.598, 18.371], [8.147, 7.855, 5.971], [7.968, 3.675, 6.351], [6.979, 1.038, 6.644], [7.304, 10.127, 7.464], [2.834, 2.132, 12.673], [5.34, 5.788, 10.098], [7.044, 10.489, 13.091], [4.506, 4.257, 7.598], [0.11, 7.644, 7.583], [5.345, 5.358, 8.512], [1.949, 1.467, 17.427], [3.329, 9.028, 7.91], [9.567, 7.525, 5.203], [6.842, 2.643, 6.979], [7.766, 3.419, 10.81], [9.433, 0.141, 13.94], [3.075, 9.078, 11.51], [8.413, 0.779, 12.804], [4.602, 4.518, 10.807], [3.982, 2.713, 13.691], [6.827, 6.143, 10.672], [1.116, 4.43, 11.747], [0.7, 8.722, 12.408], [2.246, 0.609, 12.95], [10.45, 4.412, 26.148], [5.434, 2.357, 22.026], [7.682, 1.085, 19.83], [10.448, 11.103, 24.622], [5.198, 9.984, 24.335], [6.569, 6.053, 22.209], [3.654, 10.138, 20.867], [5.197, 7.262, 24.136], [5.199, 4.733, 24.326], [6.946, 4.413, 26.145], [8.502, 3.229, 16.391], [8.698, 9.988, 24.33], [4.973, 7.312, 22.106], [6.948, 5.851, 24.616], [10.45, 7.219, 26.088], [10.446, 1.969, 26.099], [10.542, 5.686, 22.514], [1.697, 9.983, 24.331], [2.663, 8.621, 14.052], [3.486, 6.032, 22.595], [1.697, 8.51, 25.719], [4.208, 2.167, 18.344], [1.687, 6.88, 21.962], [8.699, 4.738, 24.334], [5.285, 3.728, 16.08], [10.101, 1.12, 19.089], [3.516, 9.555, 16.422], [4.049, 7.808, 15.176], [5.206, 2.012, 24.138], [8.698, 7.265, 24.133], [3.445, 9.659, 26.15], [10.181, 7.932, 15.949], [0.151, 10.922, 22.348], [6.9, 11.306, 22.472], [6.418, 5.034, 20.332], [1.698, 3.264, 25.724], [9.1, 4.224, 22.047], [5.197, 8.512, 25.722], [4.931, 6.751, 20.155], [1.837, 11.021, 20.35], [10.45, 5.849, 24.616], [3.448, 7.216, 26.092], [1.702, 7.26, 24.134], [10.446, 9.66, 26.146], [3.448, 11.097, 24.621], [8.474, 1.998, 18.098], [6.947, 7.219, 26.09], [6.948, 9.661, 26.148], [8.699, 2.018, 24.138], [1.474, 1.796, 22.06], [1.7, 4.731, 24.33], [9.3, 8.7, 18.973], [3.449, 4.41, 26.147], [3.449, 5.849, 24.617], [8.697, 8.515, 25.718], [5.2, 3.265, 25.72], [3.45, 1.968, 26.091], [1.171, 2.434, 19.007], [1.694, 2.011, 24.141], [3.451, 1.028, 22.481], [4.716, 3.954, 21.082], [6.948, 11.103, 24.623], [9.035, 6.796, 19.113], [8.516, 9.484, 21.257], [7.856, 8.918, 15.412], [8.698, 3.265, 25.725], [10.072, 3.531, 18.248], [7.075, 3.53, 18.876], [6.952, 1.97, 26.099], [10.459, 3.016, 21.388], [8.92, 5.812, 17.358], [10.412, 9.808, 20.229], [3.243, 4.432, 19.716], [2.4, 5.742, 20.346], [5.193, 0.996, 20.582], [1.292, 9.364, 18.309], [8.664, 5.303, 20.473], [8.406, 2.387, 13.069], [0.89, 10.099, 15.596], [2.262, 4.092, 18.376], [4.234, 5.84, 14.531], [0.655, 6.588, 16.633], [7.042, 10.35, 20.897], [9.027, 10.908, 16.765], [0.219, 4.911, 15.952], [5.636, 9.143, 21.443], [6.619, 9.338, 19.016], [3.157, 8.496, 21.889], [7.171, 3.463, 21.762], [5.185, 7.605, 17.084], [2.304, 6.93, 16.23], [7.372, 7.757, 12.764], [2.425, 2.995, 20.552], [2.668, 4.001, 15.645], [5.484, 8.001, 18.775], [1.983, 10.226, 16.968], [4.019, 9.016, 19.175], [5.55, 2.994, 17.743], [0.597, 8.099, 20.902], [4.017, 4.124, 14.863], [9.326, 9.72, 15.528], [7.036, 6.73, 19.078], [6.586, 1.585, 17.352]]}, "run_times": ["melt and quench of 2 cells with the learned potential PET-MAD, 64 runs (175 atoms): 3,344 to 6,126 s each on 4 vCPUs (AMD EPYC, Intel Xeon).", "r²SCAN relaxation, 128 runs (175 atoms): 108 to 1,922 s each on 16 vCPUs (AMD EPYC, Intel Xeon).", "HSE06 single point, 3 runs (175 atoms): 608 to 1,364 s each on 16 vCPUs (AMD EPYC, Intel Xeon)."]}